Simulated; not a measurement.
{"formula": "NpIr2P2", "space_group": "P4/nmm", "property": "magnetic ground state among collinear orders", "method": {"name": "r²SCAN", "program": "dft", "known_error": "On compounds of Ce, Yb and the actinides in our tests, it told rightly whether a magnet has a net moment or is an antiferromagnet in 29 of 41, and gave moments to 30 of 43 that have no magnetic order."}, "notes": ["The moments are spins alone, and a site's is that within a sphere whose radius is about 0.4 of its atom's shortest bond.", "The values with spin–orbit coupling rest on a further run, with no atom moved and the spins started along c. All the others leave it out. A small change in an actinide's spin doesn't show that the coupling matters little.", "A partly filled 5f shell has several states in r²SCAN, and a calculation can end in one that is up to 0.1 eV per atom above the lowest, with another gap and another ranking of the magnetic orders. In our tests, r²SCAN's volumes for metals with moments on uranium, plutonium or americium ran from 6% too small to 15% too large.", "The moments on neptunium are the spins alone, without the orbital moment, which opposes the spin and is usually as large or larger. The real moments on neptunium, and their order, may be quite different, and in many such metals they vanish.", "The fillings of the 5f orbitals in these states weren't compared, so some of the difference between them may not be a coupling of the spins.", "DFT can miss strong correlation in the 5f bands of neptunium, so the real states at the Fermi level may be quite different.", "r²SCAN can give a metal moments that are too large, or that the real one lacks, and can choose the wrong order."], "caution": "Some of these results are doubtful; see the notes after them.", "values": {"magnetic_order": "antiferromagnetic", "kind_of_order_is_decided_in_this_method": true, "net_moment_μB_per_formula_unit": 0.0, "site_moments_μB": {"Np": [3.58, -3.58]}, "with_spin_orbit": {"sizes_of_spin_moments_μB": {"Np": 3.34}}, "without_it_on_the_same_k_points": {"sizes_of_spin_moments_μB": {"Np": 3.58}}, "list_of_orders_from_another_structure_or_filling": [{"order": "the ground state's order (spins opposed in all of the Np–Np pairs at 4.12 Å, half at 5.47 Å and half at 5.72 Å)", "energy_meV_per_magnetic_atom": -111}, {"order": "spins opposed in half of the Np–Np pairs at 4.12 Å, half at 5.47 Å and half at 5.72 Å", "energy_meV_per_magnetic_atom": -87}, {"order": "spins opposed in none of the Np–Np pairs at 4.12 Å, all at 5.47 Å and all at 5.72 Å", "energy_meV_per_magnetic_atom": -37}, {"order": "spins opposed in none of the Np–Np pairs at 4.12 Å, all at 5.47 Å and none at 5.72 Å", "energy_meV_per_magnetic_atom": -28}, {"order": "parallel spins", "energy_meV_per_magnetic_atom": 0}]}, "structure": {"origin_choice": 2, "cell": {"a": 4.13, "c": 9.572}, "sites": [["Np", "2c", 0.25, 0.25, 0.2572], ["Ir", "2a", 0.75, 0.25, 0], ["Ir", "2c", 0.25, 0.25, 0.6137], ["P", "2b", 0.75, 0.25, 0.5], ["P", "2c", 0.25, 0.25, 0.8595]], "relaxed_in": "r²SCAN", "starting_structure": "a calculated one from the Alexandria database"}, "ground_state": {"method": "r²SCAN", "program": "dft", "energy_above_hull_meV_per_atom": 0}, "notes_on_the_results": {"notes": ["By their coarse meshes of k-points, the list's energies can be several meV off.", "Spins are opposed in all of the Np–Np pairs at 4.13 Å and in half at 5.49 Å. The spins form alternating (110) layers, 2.9 Å apart.", "This is the lowest state found from six collinear starts. The list's distances and energies, per Np, are from rougher runs with fewer k-points, on the structure to which parallel spins first relaxed. With the two compared states relaxed and with the full k-points, this state lies 40 meV per Np below parallel spins. The list leaves out further states, from −7.0 up.", "Parallel spins gain 74 meV per Np by a distortion that changes the crystal's symmetry, to which an opposed order led, and the comparison allows for that. Much of that gain may come from another filling of the f orbitals, and not from the atoms' moves.", "The list is from before parallel spins gained 74 meV per Np, so its differences hold much of that gain, and aren't couplings of the spins."]}}